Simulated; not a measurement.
{"material": "Ta₂C on β-Ga₂O₃(001)", "family": "contacts to zinc oxide and gallium oxide", "design": {"semiconductor": "beta-Ga2O3", "face": "(001)", "contact": "Ta2C"}, "name": "Ta₂C on β-Ga₂O₃(001)", "semiconductor": "beta-Ga2O3", "semiconductor_face": "(001)", "contact": "Ta2C", "contact_structure": "relaxed from COD 8101059", "contact_space_group": "P-3m1", "spin": "none, so any magnetic order is left out", "terminating_element": null, "segregated_element": null, "method": "Periodic cells of alternating semiconductor and contact, each with two interfaces and its own orientation of the contact, which takes the strain. The learned potential PET-MAD chose each cell's endings and arrangement. The DFT code then relaxed all but the semiconductor's middle in r²SCAN (PAW, 480 eV). A barrier joins r²SCAN's Fermi level to the bulk's HSE06 band edges through the electrostatic potential in that middle. It and the interface energy are means of the cell's two interfaces. The interface energy is against the bulk semiconductor and the strained contact, whose strain energy is the learned potential's, at the chemical potentials given, which are in the middle of any range that is left free, and against the pure element for any added atoms. That with no reservoir has each cell at the potentials that favour it least, of those that the two crystals allow. A relaxation has settled once its forces are under 0.12 eV/Å and the next step promises under 0.03 eV, or once they are under 0.35 eV/Å and two steps have gained under 0.03 eV.", "check_against_measurements": {"summary": "This method failed its comparison with measurements on such contacts. Against published electron barriers of 28 contacts on ZnO and β-Ga₂O₃, it was 0.57 eV off (root mean square), and 0.28 eV too low on average. The difference between two contacts was 0.75 eV off, which is worse than the 0.25 eV of predicting none, as it makes barriers vary with the metal far more than measured ones do. Compounds and interface energies are unchecked. That comparison came before the search was made to favour stoichiometric faces, and a rerun of most of its cases was still worse than predicting none. The calculated gaps of ZnO and β-Ga₂O₃ are only 2.50 and 4.19 eV, against a measured 3.35 (as quoted in Allen's thesis, University of Canterbury, 2008) and 4.88 (as quoted by Mock et al., Physical Review B 96, 245205, 2017), so hole barriers are probably too low. So these values are this method's, and aren't known to be a real contact's.", "properties": {}}, "notes": ["every interface is clean and at 0 K; the search lets the outer 3 to 4 Å of each crystal mix, which for a reactive metal can take up most or all of the contact, as that may be only 11 Å thick", "the search is short and can miss the lowest arrangement, and the barriers have no image lowering or band bending", "the k-mesh is shifted to leave out the zone's centre, so states at a band's very edge aren't sampled; a negative barrier means that the Fermi level lies in the band, and its size is rough", "in choosing the cells, any more or less O than a stoichiometric face has was priced at whichever end of the semiconductor's range of chemical potentials favours it least"], "caution": "Some of these results are doubtful; see the notes after them.", "electron_barrier_eV": 0.21, "hole_barrier_eV": 3.98, "hse06_band_gap_eV": 4.19, "interface_energy_J_per_m2": 0.07, "interface_energy_with_no_reservoir_J_per_m2": 1.57, "values_are": "means over the cells", "cells_without_a_result": 0, "barrier_standard_error_eV": 0.28, "barrier_standard_error_is": "from these cells' scatter", "chemical_potentials_against_the_elements_eV": {"Ga": -2.61, "O": -1.74, "Ta": -0.55, "C": -1.1}, "cells": [{"contact_face": "(10-11)", "contact_strains_percent": [5.1, 1.2], "area_angstrom2": 37.2, "formula": "C11Ga32O53Ta23", "electron_barrier_eV": -0.05, "hole_barrier_eV": 4.24, "interface_energy_J_per_m2": -0.51, "rough_electron_barriers_at_the_semiconductors_upper_and_lower_faces_from_the_field_in_its_middle_eV": [-0.22, 0.12], "k_mesh": [4, 4, 1], "largest_force_eV_per_angstrom": 0.106, "relaxation_settled": true, "thickest_mixed_layer_angstrom": 0.4, "contact_atoms": 34, "contact_atoms_over_3.6_angstrom_from_the_semiconductors": 17, "structure_from_the_learned_potential": {"lattice_angstrom": [[-6.077, 0.0, 0.0], [1.519, -6.128, 0.0], [2.441, -1.437, 36.701]], "species": ["Ta", "Ta", "Ta", "Ta", "C", "C", "Ta", "Ta", "O", "Ta", "O", "O", "O", "O", "Ga", "O", "O", "Ga", "Ga", "Ga", "O", "O", "O", "O", "Ga", "Ga", "O", "O", "Ga", "Ga", "O", "O", "O", "O", "Ga", "Ga", "O", "O", "Ga", "Ga", "O", "O", "O", "O", "Ga", "Ga", "O", "O", "Ga", "Ga", "O", "O", "O", "O", "Ga", "Ga", "O", "O", "Ga", "Ga", "O", "O", "O", "O", "Ga", "Ga", "O", "O", "Ga", "Ga", "O", "O", "O", "O", "Ga", "Ga", "O", "O", "Ga", "Ga", "O", "O", "O", "O", "Ga", "Ga", "O", "Ga", "O", "Ga", "O", "O", "O", "C", "Ta", "Ta", "Ta", "O", "Ta", "C", "C", "Ta", "Ta", "Ta", "Ta", "C", "C", "Ta", "Ta", "Ta", "Ta", "C", "C", "Ta", "Ta", "Ta", "Ta", "C", "C"], "cartesian_positions_angstrom": [[-2.974, -1.603, -15.188], [-2.149, -4.672, -15.031], [0.699, -5.575, -14.631], [-0.028, -2.473, -14.552], [-1.953, -2.921, -13.738], [-1.238, -6.06, -13.715], [-3.821, -3.525, -12.998], [-4.541, -0.456, -12.698], [-4.673, -5.36, -12.643], [-1.646, -1.128, -12.448], [0.163, -2.039, -11.944], [-3.338, -1.993, -11.657], [-3.014, -6.004, -10.736], [-1.563, -0.18, -10.654], [0.027, -2.764, -10.191], [-4.569, -3.857, -10.107], [-1.497, -3.786, -10.083], [-3.051, -2.843, -9.932], [-4.567, -5.758, -9.582], [-1.522, -5.72, -9.55], [0.044, -1.486, -8.853], [-3.06, -1.469, -8.757], [-3.035, -5.495, -8.174], [0.004, -5.516, -8.176], [-4.559, -1.279, -7.399], [-1.521, -1.277, -7.396], [-1.522, -3.21, -7.208], [-4.55, -3.218, -7.209], [0.002, -4.192, -6.824], [-3.036, -4.202, -6.803], [-0.001, -0.922, -6.282], [-3.04, -0.906, -6.266], [-3.039, -4.649, -5.049], [0.0, -4.636, -5.062], [0.0, -1.377, -4.484], [-3.038, -1.377, -4.484], [-4.557, -2.371, -4.196], [-1.519, -2.371, -4.196], [-4.557, -4.28, -3.866], [-1.519, -4.28, -3.866], [0.0, -0.043, -3.178], [-3.038, -0.043, -3.178], [-3.038, -4.115, -2.462], [0.0, -4.115, -2.462], [-3.038, -6.005, -1.775], [0.0, -6.005, -1.775], [-4.557, -1.787, -1.445], [-1.519, -1.787, -1.445], [-3.038, -2.78, -1.156], [0.0, -2.78, -1.156], [-4.557, -5.652, -0.616], [-1.519, -5.652, -0.616], [-3.038, -3.248, 0.616], [0.0, -3.248, 0.616], [-4.557, -6.119, 1.156], [-1.519, -6.119, 1.156], [-4.557, -0.985, 1.445], [-1.519, -0.985, 1.445], [-4.557, -2.894, 1.775], [-1.519, -2.894, 1.775], [-4.557, -4.785, 2.462], [-1.519, -4.785, 2.462], [-3.038, -2.729, 3.178], [0.0, -2.729, 3.178], [-3.038, -4.619, 3.866], [0.0, -4.619, 3.866], [-4.557, -0.401, 4.196], [-1.519, -0.401, 4.196], [-3.038, -1.394, 4.484], [0.0, -1.394, 4.484], [-4.559, -4.249, 5.05], [-1.516, -4.265, 5.066], [-3.037, -1.838, 6.291], [-0.003, -1.849, 6.274], [-4.56, -4.708, 6.797], [-1.518, -4.721, 6.822], [-3.045, -5.687, 7.187], [0.006, -5.678, 7.252], [-1.52, -1.484, 7.403], [-4.558, -1.479, 7.404], [-4.574, -3.397, 8.151], [-1.516, -3.392, 8.166], [-0.012, -1.293, 8.772], [-3.05, -1.3, 8.873], [0.018, -3.154, 9.521], [-3.009, -3.21, 9.529], [-3.079, -5.11, 10.004], [-0.069, 0.034, 10.018], [-0.101, -5.098, 10.279], [-3.173, -0.15, 10.32], [-4.522, -2.869, 10.669], [-1.47, -2.748, 10.681], [0.191, -0.902, 11.653], [-3.262, -0.519, 12.295], [-1.478, -1.786, 12.512], [-0.471, -4.814, 12.602], [-4.495, -2.359, 12.66], [-2.778, -3.595, 12.683], [-3.622, -5.497, 12.968], [-0.221, -3.015, 13.788], [0.558, -6.071, 13.869], [-2.972, -0.433, 14.715], [-2.206, -3.49, 14.772], [0.01, -1.304, 15.183], [0.782, -4.323, 15.222], [-1.184, -4.867, 16.141], [-1.944, -1.804, 16.14], [-3.135, -5.382, 17.028], [-3.892, -2.322, 17.024], [-1.71, -0.117, 17.521], [-0.938, -3.173, 17.556], [-2.896, -3.702, 18.429], [-3.661, -0.624, 18.424], [-4.852, -4.221, 19.301], [-5.624, -1.143, 19.285], [-1.912, -5.08, 19.846], [-2.675, -2.004, 19.824], [-4.615, -2.55, 20.69], [-3.872, -5.572, 20.714]]}, "structure_relaxed_in_r2scan": {"lattice_angstrom": [[-6.077, 0.0, 0.0], [1.519, -6.128, 0.0], [2.388, -1.462, 36.726]], "species": ["Ta", "Ta", "Ta", "Ta", "C", "C", "Ta", "Ta", "O", "Ta", "O", "O", "O", "O", "Ga", "O", "O", "Ga", "Ga", "Ga", "O", "O", "O", "O", "Ga", "Ga", "O", "O", "Ga", "Ga", "O", "O", "O", "O", "Ga", "Ga", "O", "O", "Ga", "Ga", "O", "O", "O", "O", "Ga", "Ga", "O", "O", "Ga", "Ga", "O", "O", "O", "O", "Ga", "Ga", "O", "O", "Ga", "Ga", "O", "O", "O", "O", "Ga", "Ga", "O", "O", "Ga", "Ga", "O", "O", "O", "O", "Ga", "Ga", "O", "O", "Ga", "Ga", "O", "O", "O", "O", "Ga", "Ga", "O", "Ga", "O", "Ga", "O", "O", "O", "C", "Ta", "Ta", "Ta", "O", "Ta", "C", "C", "Ta", "Ta", "Ta", "Ta", "C", "C", "Ta", "Ta", "Ta", "Ta", "C", "C", "Ta", "Ta", "Ta", "Ta", "C", "C"], "cartesian_positions_angstrom": [[-2.873, -1.583, -15.286], [-2.056, -4.659, -15.082], [0.762, -5.577, -14.639], [0.057, -2.45, -14.68], [-1.819, -2.911, -13.783], [-1.199, -6.074, -13.702], [-3.774, -3.518, -13.187], [-4.562, -0.498, -12.737], [-4.571, -5.26, -12.65], [-1.625, -1.233, -12.491], [0.127, -1.911, -11.718], [-3.353, -2.045, -11.716], [-3.014, -5.998, -10.733], [-1.594, -0.165, -10.658], [-0.003, -2.77, -10.105], [-4.61, -3.855, -9.955], [-1.535, -3.773, -10.02], [-3.098, -2.834, -9.981], [-4.588, -5.779, -9.648], [-1.537, -5.716, -9.572], [0.008, -1.47, -8.772], [-3.082, -1.486, -8.752], [-3.037, -5.506, -8.142], [-0.028, -5.519, -8.147], [-4.57, -1.257, -7.4], [-1.528, -1.26, -7.409], [-1.526, -3.192, -7.125], [-4.564, -3.197, -7.107], [-0.007, -4.197, -6.824], [-3.044, -4.197, -6.813], [-0.011, -0.892, -6.247], [-3.044, -0.899, -6.245], [-3.039, -4.63, -5.026], [-0.003, -4.626, -5.031], [0.0, -1.377, -4.484], [-3.038, -1.377, -4.484], [-4.557, -2.371, -4.196], [-1.519, -2.371, -4.196], [-4.557, -4.28, -3.866], [-1.519, -4.28, -3.866], [0.0, -0.043, -3.178], [-3.038, -0.043, -3.178], [-3.038, -4.115, -2.462], [0.0, -4.115, -2.462], [-3.038, -6.005, -1.775], [0.0, -6.005, -1.775], [-4.557, -1.787, -1.445], [-1.519, -1.787, -1.445], [-3.038, -2.78, -1.156], [0.0, -2.78, -1.156], [-4.557, -5.652, -0.616], [-1.519, -5.652, -0.616], [-3.038, -3.248, 0.616], [0.0, -3.248, 0.616], [-4.557, -6.119, 1.156], [-1.519, -6.119, 1.156], [-4.557, -0.985, 1.445], [-1.519, -0.985, 1.445], [-4.557, -2.894, 1.775], [-1.519, -2.894, 1.775], [-4.557, -4.785, 2.462], [-1.519, -4.785, 2.462], [-3.038, -2.729, 3.178], [0.0, -2.729, 3.178], [-3.038, -4.619, 3.866], [0.0, -4.619, 3.866], [-4.557, -0.401, 4.196], [-1.519, -0.401, 4.196], [-3.038, -1.394, 4.484], [0.0, -1.394, 4.484], [-4.56, -4.264, 5.024], [-1.517, -4.272, 5.035], [-3.039, -1.85, 6.264], [-0.006, -1.85, 6.255], [-4.562, -4.706, 6.8], [-1.52, -4.711, 6.82], [-3.044, -5.696, 7.101], [0.0, -5.686, 7.174], [-1.526, -1.49, 7.42], [-4.558, -1.482, 7.416], [-4.583, -3.387, 8.118], [-1.514, -3.389, 8.139], [-0.018, -1.28, 8.76], [-3.05, -1.294, 8.816], [0.033, -3.15, 9.541], [-3.009, -3.211, 9.544], [-3.085, -5.116, 9.925], [-0.062, 0.024, 10.064], [-0.094, -5.094, 10.231], [-3.171, -0.135, 10.294], [-4.512, -2.837, 10.643], [-1.476, -2.748, 10.651], [0.178, -0.92, 11.666], [-3.266, -0.511, 12.255], [-1.518, -1.814, 12.513], [-0.426, -4.846, 12.597], [-4.5, -2.367, 12.692], [-2.809, -3.563, 12.634], [-3.606, -5.484, 13.007], [-0.226, -3.033, 13.782], [0.55, -6.076, 13.895], [-3.006, -0.456, 14.707], [-2.219, -3.502, 14.753], [-0.006, -1.326, 15.206], [0.781, -4.336, 15.256], [-1.173, -4.874, 16.139], [-1.948, -1.816, 16.132], [-3.116, -5.39, 17.019], [-3.886, -2.332, 17.022], [-1.708, -0.139, 17.499], [-0.931, -3.195, 17.54], [-2.874, -3.712, 18.425], [-3.641, -0.637, 18.413], [-4.829, -4.23, 19.284], [-5.6, -1.137, 19.271], [-1.876, -5.097, 19.872], [-2.65, -2.009, 19.813], [-4.591, -2.546, 20.652], [-3.853, -5.61, 20.686]]}}, {"contact_face": "(10-11)", "contact_strains_percent": [5.1, 1.2], "area_angstrom2": 37.2, "formula": "C10Ga32O52Ta24", "electron_barrier_eV": -0.07, "hole_barrier_eV": 4.26, "interface_energy_J_per_m2": 0.04, "k_mesh": [4, 4, 1], "largest_force_eV_per_angstrom": 0.168, "relaxation_settled": true, "thickest_mixed_layer_angstrom": 0.2, "contact_atoms": 34, "contact_atoms_over_3.6_angstrom_from_the_semiconductors": 19, "structure_from_the_learned_potential": {"lattice_angstrom": [[-6.077, 0.0, 0.0], [1.519, -6.128, 0.0], [1.051, -1.768, 36.937]], "species": ["Ta", "Ta", "Ta", "Ta", "C", "C", "Ta", "Ta", "Ta", "Ta", "O", "O", "O", "Ga", "O", "Ga", "O", "Ga", "Ga", "O", "O", "O", "O", "Ga", "Ga", "O", "O", "Ga", "Ga", "O", "O", "O", "O", "Ga", "Ga", "O", "O", "Ga", "Ga", "O", "O", "O", "O", "Ga", "Ga", "O", "O", "Ga", "Ga", "O", "O", "O", "O", "Ga", "Ga", "O", "O", "Ga", "Ga", "O", "O", "O", "O", "Ga", "Ga", "O", "O", "Ga", "Ga", "O", "O", "O", "O", "Ga", "Ga", "O", "O", "Ga", "Ga", "O", "O", "O", "O", "Ga", "Ga", "O", "Ga", "O", "Ga", "O", "O", "O", "O", "Ta", "Ta", "O", "Ta", "Ta", "C", "C", "Ta", "Ta", "Ta", "Ta", "C", "C", "Ta", "Ta", "Ta", "Ta", "C", "C", "Ta", "Ta", "Ta", "Ta", "C", "C"], "cartesian_positions_angstrom": [[0.007, -1.163, -15.1], [0.773, -4.237, -15.093], [-2.153, -3.382, -14.622], [-2.919, -0.301, -14.597], [-0.205, -2.84, -13.712], [0.631, -5.883, -13.652], [-4.249, -2.327, -12.973], [-3.461, -5.447, -12.787], [-1.301, -1.46, -12.42], [-0.416, -4.533, -12.365], [-3.053, -2.037, -11.44], [-3.112, -5.752, -10.866], [-0.0, -5.985, -10.858], [0.12, -2.609, -10.339], [-1.38, -3.903, -10.088], [-2.955, -2.964, -9.862], [-4.587, -3.765, -9.734], [-1.53, -5.758, -9.534], [-4.579, -5.663, -9.511], [0.041, -1.404, -8.891], [-3.019, -1.447, -8.796], [-3.012, -5.496, -8.174], [-0.003, -5.531, -8.157], [-4.557, -1.282, -7.404], [-1.518, -1.261, -7.391], [-1.528, -3.201, -7.253], [-4.542, -3.188, -7.113], [-0.0, -4.17, -6.834], [-3.029, -4.191, -6.79], [0.002, -0.918, -6.284], [-3.039, -0.906, -6.267], [-3.032, -4.657, -5.046], [-0.007, -4.628, -5.071], [0.0, -1.377, -4.484], [-3.038, -1.377, -4.484], [-4.557, -2.371, -4.196], [-1.519, -2.371, -4.196], [-4.557, -4.28, -3.866], [-1.519, -4.28, -3.866], [0.0, -0.043, -3.178], [-3.038, -0.043, -3.178], [-3.038, -4.115, -2.462], [0.0, -4.115, -2.462], [-3.038, -6.005, -1.775], [0.0, -6.005, -1.775], [-4.557, -1.787, -1.445], [-1.519, -1.787, -1.445], [-3.038, -2.78, -1.156], [0.0, -2.78, -1.156], [-4.557, -5.652, -0.616], [-1.519, -5.652, -0.616], [-3.038, -3.248, 0.616], [0.0, -3.248, 0.616], [-4.557, -6.119, 1.156], [-1.519, -6.119, 1.156], [-4.557, -0.985, 1.445], [-1.519, -0.985, 1.445], [-4.557, -2.894, 1.775], [-1.519, -2.894, 1.775], [-4.557, -4.785, 2.462], [-1.519, -4.785, 2.462], [-3.038, -2.729, 3.178], [0.0, -2.729, 3.178], [-3.038, -4.619, 3.866], [0.0, -4.619, 3.866], [-4.557, -0.401, 4.196], [-1.519, -0.401, 4.196], [-3.038, -1.394, 4.484], [0.0, -1.394, 4.484], [-4.553, -4.26, 5.059], [-1.522, -4.265, 5.069], [-3.043, -1.878, 6.265], [0.002, -1.88, 6.266], [-4.552, -4.705, 6.818], [-1.517, -4.71, 6.834], [0.007, -5.735, 7.139], [-3.038, -5.726, 7.211], [-1.523, -1.539, 7.371], [-4.554, -1.549, 7.384], [-4.556, -3.378, 8.173], [-1.528, -3.36, 8.177], [0.011, -1.363, 8.842], [-3.035, -1.343, 8.862], [0.018, -3.173, 9.603], [-2.994, -3.106, 9.684], [-0.034, -5.062, 9.724], [-4.583, -5.995, 9.839], [-3.063, -5.0, 9.896], [-1.55, -6.003, 9.96], [-4.591, -2.952, 10.908], [-1.404, -3.075, 10.939], [-3.145, -0.557, 11.637], [-0.093, -0.129, 11.671], [-4.798, -1.38, 12.705], [-4.33, -4.408, 12.729], [-3.091, -2.713, 12.892], [-1.145, -3.437, 12.99], [-1.884, -0.332, 13.184], [0.714, -3.035, 14.036], [-4.467, -6.09, 14.103], [-2.538, -5.553, 14.952], [-3.308, -2.518, 14.979], [-0.21, -1.636, 15.399], [0.561, -4.697, 15.45], [-3.557, -4.191, 16.37], [-4.312, -1.118, 16.354], [-1.605, -3.666, 17.254], [-2.359, -0.606, 17.247], [-4.561, -2.808, 17.762], [-3.786, -5.877, 17.749], [-1.839, -5.354, 18.651], [-2.601, -2.289, 18.656], [0.127, -4.828, 19.518], [-0.631, -1.765, 19.53], [-2.828, -3.974, 20.07], [-3.579, -0.908, 20.058], [-1.624, -0.387, 20.924], [-0.87, -3.456, 20.921]]}, "structure_relaxed_in_r2scan": {"lattice_angstrom": [[-6.077, 0.0, 0.0], [1.519, -6.128, 0.0], [0.998, -1.786, 36.942]], "species": ["Ta", "Ta", "Ta", "Ta", "C", "C", "Ta", "Ta", "Ta", "Ta", "O", "O", "O", "Ga", "O", "Ga", "O", "Ga", "Ga", "O", "O", "O", "O", "Ga", "Ga", "O", "O", "Ga", "Ga", "O", "O", "O", "O", "Ga", "Ga", "O", "O", "Ga", "Ga", "O", "O", "O", "O", "Ga", "Ga", "O", "O", "Ga", "Ga", "O", "O", "O", "O", "Ga", "Ga", "O", "O", "Ga", "Ga", "O", "O", "O", "O", "Ga", "Ga", "O", "O", "Ga", "Ga", "O", "O", "O", "O", "Ga", "Ga", "O", "O", "Ga", "Ga", "O", "O", "O", "O", "Ga", "Ga", "O", "Ga", "O", "Ga", "O", "O", "O", "O", "Ta", "Ta", "O", "Ta", "Ta", "C", "C", "Ta", "Ta", "Ta", "Ta", "C", "C", "Ta", "Ta", "Ta", "Ta", "C", "C", "Ta", "Ta", "Ta", "Ta", "C", "C"], "cartesian_positions_angstrom": [[-0.005, -1.191, -15.09], [0.754, -4.255, -15.067], [-2.19, -3.395, -14.627], [-2.945, -0.303, -14.625], [-0.219, -2.856, -13.708], [0.622, -5.907, -13.676], [-4.267, -2.31, -12.967], [-3.491, -5.472, -12.815], [-1.331, -1.482, -12.445], [-0.452, -4.586, -12.374], [-3.073, -2.054, -11.408], [-3.115, -5.734, -10.82], [-0.032, -5.995, -10.816], [0.134, -2.588, -10.347], [-1.374, -3.883, -10.037], [-2.955, -2.968, -9.849], [-4.59, -3.743, -9.67], [-1.554, -5.755, -9.558], [-4.595, -5.648, -9.528], [0.039, -1.387, -8.841], [-3.017, -1.446, -8.761], [-3.006, -5.488, -8.132], [-0.004, -5.518, -8.126], [-4.555, -1.26, -7.412], [-1.508, -1.238, -7.402], [-1.521, -3.178, -7.17], [-4.542, -3.164, -7.034], [0.006, -4.164, -6.836], [-3.028, -4.18, -6.788], [0.006, -0.901, -6.255], [-3.034, -0.894, -6.244], [-3.032, -4.639, -5.021], [-0.005, -4.616, -5.044], [0.0, -1.377, -4.484], [-3.038, -1.377, -4.484], [-4.557, -2.371, -4.196], [-1.519, -2.371, -4.196], [-4.557, -4.28, -3.866], [-1.519, -4.28, -3.866], [0.0, -0.043, -3.178], [-3.038, -0.043, -3.178], [-3.038, -4.115, -2.462], [0.0, -4.115, -2.462], [-3.038, -6.005, -1.775], [0.0, -6.005, -1.775], [-4.557, -1.787, -1.445], [-1.519, -1.787, -1.445], [-3.038, -2.78, -1.156], [0.0, -2.78, -1.156], [-4.557, -5.652, -0.616], [-1.519, -5.652, -0.616], [-3.038, -3.248, 0.616], [0.0, -3.248, 0.616], [-4.557, -6.119, 1.156], [-1.519, -6.119, 1.156], [-4.557, -0.985, 1.445], [-1.519, -0.985, 1.445], [-4.557, -2.894, 1.775], [-1.519, -2.894, 1.775], [-4.557, -4.785, 2.462], [-1.519, -4.785, 2.462], [-3.038, -2.729, 3.178], [0.0, -2.729, 3.178], [-3.038, -4.619, 3.866], [0.0, -4.619, 3.866], [-4.557, -0.401, 4.196], [-1.519, -0.401, 4.196], [-3.038, -1.394, 4.484], [0.0, -1.394, 4.484], [-4.555, -4.275, 5.033], [-1.521, -4.277, 5.041], [-3.038, -1.89, 6.242], [0.002, -1.88, 6.243], [-4.557, -4.716, 6.82], [-1.518, -4.712, 6.833], [0.001, -5.752, 7.071], [-3.036, -5.744, 7.122], [-1.521, -1.553, 7.385], [-4.549, -1.566, 7.389], [-4.574, -3.379, 8.125], [-1.509, -3.366, 8.14], [0.021, -1.36, 8.816], [-3.025, -1.347, 8.828], [0.043, -3.183, 9.608], [-2.96, -3.088, 9.75], [0.0, -5.079, 9.684], [-4.55, -6.007, 9.86], [-3.042, -4.999, 9.79], [-1.53, -5.99, 9.942], [-4.564, -2.947, 10.884], [-1.386, -3.076, 10.903], [-3.14, -0.6, 11.582], [-0.024, -0.157, 11.672], [-4.751, -1.382, 12.72], [-4.302, -4.411, 12.784], [-3.051, -2.696, 12.884], [-1.144, -3.511, 13.037], [-1.901, -0.303, 13.15], [0.721, -3.04, 14.049], [-4.481, -6.074, 14.124], [-2.528, -5.548, 14.956], [-3.27, -2.516, 15.009], [-0.221, -1.621, 15.383], [0.577, -4.676, 15.477], [-3.563, -4.189, 16.38], [-4.325, -1.131, 16.354], [-1.62, -3.678, 17.286], [-2.382, -0.621, 17.267], [-4.593, -2.813, 17.755], [-3.803, -5.886, 17.746], [-1.874, -5.368, 18.658], [-2.634, -2.303, 18.658], [0.093, -4.859, 19.533], [-0.668, -1.79, 19.535], [-2.88, -3.99, 20.059], [-3.638, -0.925, 20.042], [-1.681, -0.41, 20.919], [-0.923, -3.483, 20.922]]}}, {"contact_face": "(01-11)", "contact_strains_percent": [5.1, 1.2], "area_angstrom2": 37.2, "formula": "C12Ga32O52Ta24", "electron_barrier_eV": 1.04, "hole_barrier_eV": 3.14, "interface_energy_J_per_m2": -0.24, "k_mesh": [4, 4, 1], "largest_force_eV_per_angstrom": 0.052, "relaxation_settled": true, "thickest_mixed_layer_angstrom": 0.0, "contact_atoms": 36, "contact_atoms_over_3.6_angstrom_from_the_semiconductors": 22, "structure_from_the_learned_potential": {"lattice_angstrom": [[-6.077, 0.0, 0.0], [1.519, -6.128, 0.0], [0.98, 2.562, 37.444]], "species": ["Ta", "Ta", "C", "C", "Ta", "Ta", "Ta", "C", "C", "Ta", "Ta", "Ta", "O", "O", "O", "O", "Ga", "Ga", "O", "O", "Ga", "Ga", "O", "O", "O", "O", "Ga", "Ga", "O", "O", "Ga", "Ga", "O", "O", "O", "O", "Ga", "Ga", "O", "O", "Ga", "Ga", "O", "O", "O", "O", "Ga", "Ga", "O", "O", "Ga", "Ga", "O", "O", "O", "O", "Ga", "Ga", "O", "O", "Ga", "Ga", "O", "O", "O", "O", "Ga", "Ga", "O", "O", "Ga", "Ga", "O", "O", "O", "O", "Ga", "Ga", "O", "O", "Ga", "Ga", "O", "O", "O", "O", "Ga", "Ga", "O", "O", "Ga", "Ga", "O", "O", "O", "O", "Ta", "Ta", "Ta", "C", "C", "Ta", "Ta", "Ta", "C", "C", "Ta", "Ta", "Ta", "Ta", "C", "C", "Ta", "Ta", "Ta", "Ta", "C", "C", "Ta", "Ta"], "cartesian_positions_angstrom": [[-2.311, -3.551, -15.413], [-3.079, -0.49, -15.378], [-4.232, -2.394, -15.258], [-3.426, -5.441, -15.206], [-0.05, -1.187, -15.14], [0.738, -4.314, -15.125], [-4.144, -2.361, -13.139], [0.122, -1.198, -12.954], [0.944, -4.251, -12.93], [-3.353, -5.503, -12.885], [-0.935, -3.054, -12.862], [-0.136, -6.105, -12.607], [-1.642, -4.77, -12.171], [-2.614, -2.164, -11.815], [-3.159, -6.005, -10.771], [-0.017, -6.081, -10.657], [0.067, -2.742, -10.231], [-2.946, -2.8, -10.005], [-4.494, -3.757, -9.909], [-1.436, -3.771, -9.728], [-1.597, -5.68, -9.558], [-4.566, -5.698, -9.498], [0.015, -1.466, -8.848], [-3.051, -1.404, -8.831], [-3.04, -5.505, -8.129], [0.023, -5.518, -8.116], [-4.563, -1.281, -7.405], [-1.514, -1.256, -7.397], [-4.551, -3.193, -7.133], [-1.528, -3.171, -7.087], [-0.004, -4.175, -6.81], [-3.037, -4.183, -6.787], [0.007, -0.91, -6.266], [-3.044, -0.903, -6.267], [-3.04, -4.656, -5.03], [0.0, -4.642, -5.04], [0.0, -1.377, -4.484], [-3.038, -1.377, -4.484], [-4.557, -2.371, -4.196], [-1.519, -2.371, -4.196], [-4.557, -4.28, -3.866], [-1.519, -4.28, -3.866], [0.0, -0.043, -3.178], [-3.038, -0.043, -3.178], [-3.038, -4.115, -2.462], [0.0, -4.115, -2.462], [-3.038, -6.005, -1.775], [0.0, -6.005, -1.775], [-4.557, -1.787, -1.445], [-1.519, -1.787, -1.445], [-3.038, -2.78, -1.156], [0.0, -2.78, -1.156], [-4.557, -5.652, -0.616], [-1.519, -5.652, -0.616], [-3.038, -3.248, 0.616], [0.0, -3.248, 0.616], [-4.557, -6.119, 1.156], [-1.519, -6.119, 1.156], [-4.557, -0.985, 1.445], [-1.519, -0.985, 1.445], [-4.557, -2.894, 1.775], [-1.519, -2.894, 1.775], [-4.557, -4.785, 2.462], [-1.519, -4.785, 2.462], [-3.038, -2.729, 3.178], [0.0, -2.729, 3.178], [-3.038, -4.619, 3.866], [0.0, -4.619, 3.866], [-4.557, -0.401, 4.196], [-1.519, -0.401, 4.196], [-3.038, -1.394, 4.484], [0.0, -1.394, 4.484], [-4.556, -4.242, 5.031], [-1.52, -4.257, 5.041], [-3.046, -1.861, 6.267], [0.005, -1.868, 6.267], [-4.558, -4.715, 6.788], [-1.514, -4.724, 6.811], [0.01, -5.729, 7.087], [-3.044, -5.706, 7.133], [-1.525, -1.515, 7.398], [-4.553, -1.49, 7.405], [-1.543, -3.382, 8.116], [-4.555, -3.393, 8.129], [0.013, -1.366, 8.83], [-3.055, -1.306, 8.848], [-3.029, -3.202, 9.498], [0.076, -3.218, 9.558], [-0.083, -5.128, 9.725], [-3.1, -5.143, 9.907], [-0.092, 0.029, 10.004], [-3.104, -0.03, 10.232], [-1.502, -2.816, 10.656], [-4.437, -2.892, 10.773], [-0.424, -0.608, 11.813], [0.12, -4.122, 12.17], [-1.381, -2.788, 12.612], [-0.59, -5.835, 12.855], [-4.243, -3.39, 12.879], [-2.464, -4.645, 12.927], [-3.158, -1.569, 12.951], [-4.969, -0.406, 13.134], [-2.258, -4.578, 15.123], [-2.99, -1.575, 15.137], [-4.171, -3.453, 15.202], [-4.887, -0.372, 15.252], [0.045, -2.282, 15.376], [0.79, -5.345, 15.409], [-4.732, -0.343, 17.406], [-3.98, -3.405, 17.411], [0.202, -2.241, 17.552], [0.956, -5.303, 17.554], [-0.95, -4.131, 17.713], [-1.701, -1.075, 17.72], [0.409, -2.205, 19.728], [1.16, -5.261, 19.72], [-0.743, -4.094, 19.889], [-1.498, -1.032, 19.884], [-1.887, -5.99, 20.034], [-2.637, -2.928, 20.03]]}, "structure_relaxed_in_r2scan": {"lattice_angstrom": [[-6.077, 0.0, 0.0], [1.519, -6.128, 0.0], [1.063, 2.401, 37.472]], "species": ["Ta", "Ta", "C", "C", "Ta", "Ta", "Ta", "C", "C", "Ta", "Ta", "Ta", "O", "O", "O", "O", "Ga", "Ga", "O", "O", "Ga", "Ga", "O", "O", "O", "O", "Ga", "Ga", "O", "O", "Ga", "Ga", "O", "O", "O", "O", "Ga", "Ga", "O", "O", "Ga", "Ga", "O", "O", "O", "O", "Ga", "Ga", "O", "O", "Ga", "Ga", "O", "O", "O", "O", "Ga", "Ga", "O", "O", "Ga", "Ga", "O", "O", "O", "O", "Ga", "Ga", "O", "O", "Ga", "Ga", "O", "O", "O", "O", "Ga", "Ga", "O", "O", "Ga", "Ga", "O", "O", "O", "O", "Ga", "Ga", "O", "O", "Ga", "Ga", "O", "O", "O", "O", "Ta", "Ta", "Ta", "C", "C", "Ta", "Ta", "Ta", "C", "C", "Ta", "Ta", "Ta", "Ta", "C", "C", "Ta", "Ta", "Ta", "Ta", "C", "C", "Ta", "Ta"], "cartesian_positions_angstrom": [[-2.314, -3.462, -15.396], [-3.121, -0.407, -15.39], [-4.258, -2.357, -15.257], [-3.456, -5.418, -15.21], [-0.077, -1.208, -15.134], [0.723, -4.336, -15.141], [-4.111, -2.36, -13.14], [0.131, -1.174, -12.97], [0.963, -4.237, -12.937], [-3.338, -5.462, -12.9], [-0.912, -3.067, -12.832], [-0.125, -6.081, -12.62], [-1.646, -4.765, -12.138], [-2.609, -2.158, -11.796], [-3.163, -5.992, -10.778], [-0.002, -6.056, -10.662], [0.047, -2.751, -10.223], [-2.95, -2.809, -9.996], [-4.496, -3.757, -9.872], [-1.457, -3.781, -9.668], [-1.599, -5.68, -9.576], [-4.565, -5.693, -9.495], [0.01, -1.459, -8.818], [-3.051, -1.396, -8.83], [-3.045, -5.505, -8.117], [0.024, -5.508, -8.108], [-4.565, -1.269, -7.412], [-1.509, -1.245, -7.407], [-4.55, -3.179, -7.103], [-1.528, -3.155, -7.048], [-0.004, -4.163, -6.817], [-3.035, -4.176, -6.792], [0.008, -0.907, -6.252], [-3.042, -0.905, -6.26], [-3.04, -4.641, -5.021], [0.001, -4.625, -5.033], [0.0, -1.377, -4.484], [-3.038, -1.377, -4.484], [-4.557, -2.371, -4.196], [-1.519, -2.371, -4.196], [-4.557, -4.28, -3.866], [-1.519, -4.28, -3.866], [0.0, -0.043, -3.178], [-3.038, -0.043, -3.178], [-3.038, -4.115, -2.462], [0.0, -4.115, -2.462], [-3.038, -6.005, -1.775], [0.0, -6.005, -1.775], [-4.557, -1.787, -1.445], [-1.519, -1.787, -1.445], [-3.038, -2.78, -1.156], [0.0, -2.78, -1.156], [-4.557, -5.652, -0.616], [-1.519, -5.652, -0.616], [-3.038, -3.248, 0.616], [0.0, -3.248, 0.616], [-4.557, -6.119, 1.156], [-1.519, -6.119, 1.156], [-4.557, -0.985, 1.445], [-1.519, -0.985, 1.445], [-4.557, -2.894, 1.775], [-1.519, -2.894, 1.775], [-4.557, -4.785, 2.462], [-1.519, -4.785, 2.462], [-3.038, -2.729, 3.178], [0.0, -2.729, 3.178], [-3.038, -4.619, 3.866], [0.0, -4.619, 3.866], [-4.557, -0.401, 4.196], [-1.519, -0.401, 4.196], [-3.038, -1.394, 4.484], [0.0, -1.394, 4.484], [-4.556, -4.252, 5.019], [-1.52, -4.269, 5.032], [-3.049, -1.864, 6.252], [0.002, -1.864, 6.261], [-4.562, -4.715, 6.79], [-1.516, -4.729, 6.815], [0.008, -5.736, 7.046], [-3.048, -5.712, 7.102], [-1.532, -1.518, 7.404], [-4.552, -1.494, 7.412], [-1.547, -3.381, 8.105], [-4.554, -3.386, 8.115], [0.007, -1.368, 8.828], [-3.052, -1.305, 8.818], [-3.034, -3.2, 9.494], [0.074, -3.211, 9.577], [-0.067, -5.109, 9.675], [-3.106, -5.135, 9.877], [-0.094, 0.043, 9.997], [-3.09, -0.013, 10.223], [-1.524, -2.832, 10.662], [-4.437, -2.904, 10.778], [-0.44, -0.604, 11.8], [0.116, -4.114, 12.138], [-1.404, -2.796, 12.622], [-0.618, -5.811, 12.832], [-4.266, -3.418, 12.898], [-2.492, -4.642, 12.937], [-3.182, -1.576, 12.969], [-5.014, -0.391, 13.144], [-2.253, -4.541, 15.141], [-2.972, -1.54, 15.135], [-4.151, -3.459, 15.211], [-4.868, -0.391, 15.259], [0.071, -2.34, 15.39], [0.784, -5.413, 15.397], [-4.72, -0.34, 17.413], [-3.967, -3.403, 17.414], [0.231, -2.29, 17.56], [0.993, -5.351, 17.565], [-0.904, -4.235, 17.738], [-1.666, -1.187, 17.744], [0.436, -2.235, 19.734], [1.198, -5.283, 19.728], [-0.699, -4.181, 19.912], [-1.461, -1.12, 19.907], [-1.825, -6.13, 20.06], [-2.577, -3.067, 20.058]]}}, {"contact_face": "(01-11)", "contact_strains_percent": [5.1, 1.2], "area_angstrom2": 37.2, "formula": "C12Ga33O51Ta24", "electron_barrier_eV": -0.1, "hole_barrier_eV": 4.29, "interface_energy_J_per_m2": 0.98, "k_mesh": [4, 4, 1], "largest_force_eV_per_angstrom": 0.131, "relaxation_settled": true, "thickest_mixed_layer_angstrom": 0.0, "contact_atoms": 36, "contact_atoms_over_3.6_angstrom_from_the_semiconductors": 24, "structure_from_the_learned_potential": {"lattice_angstrom": [[-6.077, 0.0, 0.0], [1.519, -6.128, 0.0], [-0.4, -1.401, 38.377]], "species": ["Ta", "Ta", "C", "C", "Ta", "Ta", "Ta", "C", "C", "Ta", "Ta", "Ta", "O", "O", "O", "Ga", "O", "Ga", "O", "Ga", "Ga", "O", "O", "O", "O", "Ga", "Ga", "O", "O", "Ga", "Ga", "O", "O", "O", "O", "Ga", "Ga", "O", "O", "Ga", "Ga", "O", "O", "O", "O", "Ga", "Ga", "O", "O", "Ga", "Ga", "O", "O", "O", "O", "Ga", "Ga", "O", "O", "Ga", "Ga", "O", "O", "O", "O", "Ga", "Ga", "O", "O", "Ga", "Ga", "O", "O", "O", "O", "Ga", "Ga", "O", "O", "Ga", "Ga", "O", "O", "O", "O", "Ga", "Ga", "O", "O", "Ga", "Ga", "O", "O", "Ga", "O", "O", "Ta", "C", "Ta", "C", "Ta", "Ta", "Ta", "Ta", "C", "C", "Ta", "Ta", "Ta", "Ta", "C", "C", "Ta", "Ta", "Ta", "Ta", "C", "C", "Ta", "Ta"], "cartesian_positions_angstrom": [[-3.054, -1.137, -15.202], [-2.28, -4.232, -15.192], [-1.137, -2.304, -15.07], [-0.391, -5.376, -15.047], [-0.006, -0.381, -15.0], [0.752, -3.479, -14.972], [-1.197, -2.309, -12.958], [-0.144, -0.399, -12.85], [0.609, -3.526, -12.807], [-0.441, -5.432, -12.749], [-3.652, -4.642, -12.679], [-4.449, -1.537, -12.642], [-2.876, -2.7, -11.77], [-2.275, -5.838, -11.57], [0.046, -5.931, -10.683], [0.149, -2.662, -10.396], [-4.443, -3.883, -9.957], [-2.895, -2.894, -9.907], [-1.307, -3.75, -9.763], [-1.427, -5.645, -9.558], [1.39, -5.665, -9.369], [-3.034, -1.396, -8.872], [0.076, -1.408, -8.87], [-2.995, -5.479, -8.27], [-0.007, -5.526, -8.036], [-4.553, -1.296, -7.461], [-1.518, -1.268, -7.36], [-4.535, -3.218, -7.21], [-1.539, -3.171, -7.124], [-3.03, -4.212, -6.812], [-0.003, -4.123, -6.783], [0.03, -0.933, -6.283], [-3.066, -0.916, -6.283], [-3.04, -4.663, -5.059], [0.001, -4.637, -5.047], [0.0, -1.377, -4.484], [-3.038, -1.377, -4.484], [-4.557, -2.371, -4.196], [-1.519, -2.371, -4.196], [-4.557, -4.28, -3.866], [-1.519, -4.28, -3.866], [0.0, -0.043, -3.178], [-3.038, -0.043, -3.178], [-3.038, -4.115, -2.462], [0.0, -4.115, -2.462], [-3.038, -6.005, -1.775], [0.0, -6.005, -1.775], [-4.557, -1.787, -1.445], [-1.519, -1.787, -1.445], [-3.038, -2.78, -1.156], [0.0, -2.78, -1.156], [-4.557, -5.652, -0.616], [-1.519, -5.652, -0.616], [-3.038, -3.248, 0.616], [0.0, -3.248, 0.616], [-4.557, -6.119, 1.156], [-1.519, -6.119, 1.156], [-4.557, -0.985, 1.445], [-1.519, -0.985, 1.445], [-4.557, -2.894, 1.775], [-1.519, -2.894, 1.775], [-4.557, -4.785, 2.462], [-1.519, -4.785, 2.462], [-3.038, -2.729, 3.178], [0.0, -2.729, 3.178], [-3.038, -4.619, 3.866], [0.0, -4.619, 3.866], [-4.557, -0.401, 4.196], [-1.519, -0.401, 4.196], [-3.038, -1.394, 4.484], [0.0, -1.394, 4.484], [-4.555, -4.25, 5.074], [-1.52, -4.236, 5.028], [-3.054, -1.805, 6.303], [0.011, -1.836, 6.295], [-1.522, -4.781, 6.732], [-4.55, -4.716, 6.824], [0.006, -5.684, 7.188], [-3.039, -5.68, 7.213], [-1.514, -1.46, 7.408], [-4.566, -1.457, 7.472], [-1.547, -3.418, 8.043], [-4.54, -3.409, 8.248], [0.036, -1.382, 8.878], [-3.062, -1.34, 8.89], [-0.111, -3.3, 9.344], [-2.938, -3.273, 9.414], [0.036, -5.088, 9.945], [-3.146, -5.091, 10.036], [-1.557, -6.035, 10.17], [-0.036, -0.104, 10.398], [-1.497, -3.037, 10.651], [-3.016, -0.867, 11.704], [-1.255, -1.628, 11.876], [-4.164, -2.816, 13.08], [-3.407, -5.623, 13.103], [-3.378, -0.775, 13.781], [-1.499, -1.987, 13.912], [-2.649, -3.913, 13.943], [-0.744, -5.026, 13.982], [0.322, -3.162, 14.233], [-0.435, -0.042, 14.237], [-1.768, -2.015, 16.174], [-1.008, -5.094, 16.219], [-0.613, -0.108, 16.347], [0.143, -3.172, 16.352], [-4.773, -1.261, 16.494], [-4.004, -4.315, 16.5], [-0.044, -3.21, 18.498], [-0.802, -0.148, 18.498], [-4.974, -1.307, 18.659], [-4.216, -4.371, 18.669], [-2.314, -5.531, 18.816], [-3.07, -2.469, 18.81], [-5.169, -1.344, 20.822], [-4.411, -4.412, 20.829], [-2.52, -5.576, 20.989], [-3.279, -2.511, 20.99], [-1.384, -3.677, 21.137], [-2.146, -0.609, 21.128]]}, "structure_relaxed_in_r2scan": {"lattice_angstrom": [[-6.077, 0.0, 0.0], [1.519, -6.128, 0.0], [-0.419, -1.303, 38.435]], "species": ["Ta", "Ta", "C", "C", "Ta", "Ta", "Ta", "C", "C", "Ta", "Ta", "Ta", "O", "O", "O", "Ga", "O", "Ga", "O", "Ga", "Ga", "O", "O", "O", "O", "Ga", "Ga", "O", "O", "Ga", "Ga", "O", "O", "O", "O", "Ga", "Ga", "O", "O", "Ga", "Ga", "O", "O", "O", "O", "Ga", "Ga", "O", "O", "Ga", "Ga", "O", "O", "O", "O", "Ga", "Ga", "O", "O", "Ga", "Ga", "O", "O", "O", "O", "Ga", "Ga", "O", "O", "Ga", "Ga", "O", "O", "O", "O", "Ga", "Ga", "O", "O", "Ga", "Ga", "O", "O", "O", "O", "Ga", "Ga", "O", "O", "Ga", "Ga", "O", "O", "Ga", "O", "O", "Ta", "C", "Ta", "C", "Ta", "Ta", "Ta", "Ta", "C", "C", "Ta", "Ta", "Ta", "Ta", "C", "C", "Ta", "Ta", "Ta", "Ta", "C", "C", "Ta", "Ta"], "cartesian_positions_angstrom": [[-3.067, -1.206, -15.266], [-2.305, -4.308, -15.251], [-1.162, -2.34, -15.133], [-0.414, -5.398, -15.072], [-0.017, -0.377, -15.024], [0.732, -3.46, -14.994], [-1.291, -2.326, -13.044], [-0.238, -0.443, -12.874], [0.489, -3.56, -12.801], [-0.526, -5.468, -12.791], [-3.738, -4.682, -12.708], [-4.548, -1.587, -12.638], [-2.904, -2.738, -11.789], [-2.319, -5.786, -11.562], [0.016, -5.967, -10.672], [0.261, -2.636, -10.373], [-4.38, -3.94, -9.934], [-2.874, -2.87, -9.94], [-1.265, -3.701, -9.795], [-1.459, -5.611, -9.599], [1.364, -5.694, -9.381], [-3.04, -1.405, -8.842], [0.03, -1.4, -8.762], [-2.975, -5.483, -8.23], [-0.013, -5.502, -8.027], [-4.546, -1.267, -7.451], [-1.506, -1.255, -7.382], [-4.535, -3.195, -7.141], [-1.538, -3.159, -7.072], [-3.029, -4.204, -6.819], [-0.003, -4.121, -6.789], [0.031, -0.896, -6.244], [-3.051, -0.909, -6.26], [-3.038, -4.639, -5.038], [0.001, -4.617, -5.024], [0.0, -1.377, -4.484], [-3.038, -1.377, -4.484], [-4.557, -2.371, -4.196], [-1.519, -2.371, -4.196], [-4.557, -4.28, -3.866], [-1.519, -4.28, -3.866], [0.0, -0.043, -3.178], [-3.038, -0.043, -3.178], [-3.038, -4.115, -2.462], [0.0, -4.115, -2.462], [-3.038, -6.005, -1.775], [0.0, -6.005, -1.775], [-4.557, -1.787, -1.445], [-1.519, -1.787, -1.445], [-3.038, -2.78, -1.156], [0.0, -2.78, -1.156], [-4.557, -5.652, -0.616], [-1.519, -5.652, -0.616], [-3.038, -3.248, 0.616], [0.0, -3.248, 0.616], [-4.557, -6.119, 1.156], [-1.519, -6.119, 1.156], [-4.557, -0.985, 1.445], [-1.519, -0.985, 1.445], [-4.557, -2.894, 1.775], [-1.519, -2.894, 1.775], [-4.557, -4.785, 2.462], [-1.519, -4.785, 2.462], [-3.038, -2.729, 3.178], [0.0, -2.729, 3.178], [-3.038, -4.619, 3.866], [0.0, -4.619, 3.866], [-4.557, -0.401, 4.196], [-1.519, -0.401, 4.196], [-3.038, -1.394, 4.484], [0.0, -1.394, 4.484], [-4.556, -4.27, 5.03], [-1.522, -4.258, 5.01], [-3.049, -1.838, 6.272], [-0.002, -1.862, 6.26], [-1.531, -4.754, 6.76], [-4.558, -4.725, 6.811], [-0.006, -5.705, 7.101], [-3.045, -5.712, 7.123], [-1.52, -1.477, 7.421], [-4.569, -1.488, 7.454], [-1.558, -3.424, 8.075], [-4.552, -3.408, 8.17], [0.007, -1.367, 8.808], [-3.057, -1.332, 8.855], [-0.082, -3.296, 9.382], [-2.984, -3.257, 9.488], [0.024, -5.123, 9.882], [-3.138, -5.128, 9.996], [-1.555, -6.057, 10.166], [-0.038, -0.115, 10.354], [-1.481, -3.034, 10.678], [-2.952, -0.833, 11.728], [-1.206, -1.607, 11.881], [-4.143, -2.825, 13.064], [-3.383, -5.623, 13.087], [-3.343, -0.748, 13.807], [-1.44, -1.977, 13.903], [-2.62, -3.892, 13.953], [-0.691, -5.016, 13.977], [0.384, -3.173, 14.25], [-0.376, -0.04, 14.257], [-1.764, -2.038, 16.172], [-0.997, -5.125, 16.221], [-0.606, -0.117, 16.359], [0.148, -3.175, 16.358], [-4.763, -1.232, 16.511], [-3.993, -4.288, 16.512], [-0.026, -3.216, 18.497], [-0.791, -0.156, 18.497], [-4.97, -1.29, 18.664], [-4.22, -4.354, 18.68], [-2.324, -5.484, 18.843], [-3.071, -2.423, 18.831], [-5.186, -1.336, 20.822], [-4.422, -4.406, 20.832], [-2.533, -5.538, 21.011], [-3.293, -2.464, 21.006], [-1.405, -3.603, 21.16], [-2.169, -0.539, 21.162]]}}], "notes_on_the_results": {"notes": ["in cells 1 and 2 one or more of the contact's atoms have at least four O neighbours, as in their oxide, which the mixed layer's thickness can miss; the barrier is that of this reacted interface", "in cells 1, 2 and 3 the two interfaces together hold much more O than the semiconductor's formula gives, as the search could add and remove atoms; a real contact with less O to draw on could have another barrier", "at electron barriers under 0.31 eV the Fermi level is inside r²SCAN's own conduction band, whose electrons may hold the barrier up", "a negative interface energy may mean that the two crystals gain by reacting, or may come from where a free chemical potential was put in its range. The barrier is that of the arrangements found, and another search could give a different one", "the search could add or remove atoms at the chemical potentials given, as if from a reservoir, and the interface energy includes what that gained; had the two crystals been their only source, with pure elements left over, the same cells would give 1.57 J/m², or less if those elements reacted in turn", "the valence edge is the highest level on the k-mesh, without spin–orbit coupling, so the gap and the hole barrier may be a little over this method's converged values"]}, "run_times": ["structure search with the learned potential PET-MAD, 4 runs (118 to 120 atoms): 441 to 736 s each on 16 vCPUs (AMD EPYC, Intel Xeon).", "r²SCAN relaxation, 4 runs (118 to 120 atoms): 127 to 256 s each on 16 vCPUs (Intel Xeon).", "r²SCAN single point (119 atoms): 383 s on 16 vCPUs (Intel Xeon).", "r²SCAN single point, 3 runs (118 to 120 atoms): 100 to 204 s each on 16 vCPUs (Intel Xeon)."]}